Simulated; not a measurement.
{"formula": "SrCaSn(PO4)2", "space_group": "P2_1/m", "property": "Mössbauer parameters", "of": {"nucleus": "119Sn"}, "method": {"name": "r²SCAN", "program": "dft", "known_error": "In our tests its isomer shifts missed 27 measured ones by 0.12 mm/s on average, and its splittings were typically a quarter off, and too large for tin(II)."}, "notes": ["The parameters are for atoms at rest. Velocities are for the γ ray of 23.87 keV. The splitting has the sign of eQVzz, for the excited level's tabulated quadrupole moment Q of −132 mb (Stone, IAEA, INDC(NDS)-0833, 2021).", "The isomer shift is against CaSnO₃ or SnO₂, from the density at the nucleus by a straight line that is fitted to the measured shifts of 27 sites. How well it ranks similar crystals hasn't been tested.", "Spin–orbit coupling is left out, which can move the gradients at and beside Sn. In our tests it moved some heavy elements' by next to nothing, and Bi's in Bi₂Se₃ by over half.", "The remaining notes are on the crystal's structure and ground state.", "The gap in r²SCAN is typically 20 to 30% too narrow, by our tests."], "structure": {"cell": {"a": 6.633, "b": 5.349, "c": 11.044, "beta": 106.62}, "sites": [["Sr", "2e", 0.2204, 0.25, 0.4533], ["Ca", "2e", 0.5891, 0.25, 0.8012], ["Sn", "2e", 0.857, 0.25, 0.1258], ["P", "2e", 0.0153, 0.25, 0.7379], ["P", "2e", 0.5936, 0.25, 0.3076], ["O", "2e", 0.2466, 0.25, 0.8149], ["O", "2e", 0.4737, 0.25, 0.1661], ["O", "2e", 0.8314, 0.25, 0.3124], ["O", "2e", 0.9683, 0.25, 0.5951], ["O", "4f", 0.0966, 0.5206, 0.2195], ["O", "4f", 0.4593, 0.5163, 0.6271]], "relaxed_in": "r²SCAN", "starting_structure": "a calculated one from the Materials Project"}, "values": {"sites": {"Sn": {"isomer_shift_mm_per_s": 2.94, "quadrupole_splitting_mm_per_s": 2.68, "Vzz_1e21_V_per_m2": -32.4, "asymmetry": 0.03, "Vzz_axis": "at 30° to its shortest bond (to O)"}}}, "ground_state": {"method": "r²SCAN", "program": "dft", "energy_above_hull_meV_per_atom": 34, "magnetic_order": "none"}, "notes_on_the_results": {"notes": ["By Löwdin's projections, Sn's valence shell holds 1.61 s and 1.37 p electrons, of which the p orbital along the axis of Vzz holds 0.70 electrons, and the two across it 0.33 each on average. These counts move charge from anions to cations, so they compare only between sites with like neighbours, and to about 0.03 electron. In our tests such counts followed large changes of a gradient, but not always those of about 10%. In a few test crystals an s electron was worth about +3.6 mm/s of shift, and a p electron −0.4.", "The remaining notes are on the crystal's structure and ground state.", "The crystal's relaxation began in space group P-1 with 26 atoms in the primitive cell, and ended within 0.03 Å of the higher symmetry of space group P2_1/m."]}, "run_times": {"this_property": ["r²SCAN single point with electric field gradients (26 atoms, 108 k-points): 19 s on 16 vCPUs (AMD EPYC).", "r²SCAN single point (26 atoms, 108 k-points): 24 s on 16 vCPUs (AMD EPYC).", "Together these used 11 vCPU-minutes."]}}